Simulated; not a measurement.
{"formula": "Mn2Rh9Zn", "space_group": "P4/mmm", "property": "magnetic ground state among collinear orders", "method": {"name": "r²SCAN", "program": "dft", "known_error": "On metals of V to Ni other than oxides and halides in our tests, it told rightly whether a magnet has a net moment or is an antiferromagnet in 82 of 96, made strong magnets' net moments 14% too large on average, and gave moments to 13 of 22 that have no magnetic order. Its competing phases and elements may have used any of our builds. Put on one zero, their energies agreed within 0.13 meV per atom in nine of ten, but about one magnetic run in fifty ended in another state."}, "notes": ["The moments are spins alone, and a site's is that within a sphere whose radius is about 0.4 of its atom's shortest bond.", "A label such as Rh2 counts that element's sites, in the structure's order.", "Plain r²SCAN's moments in the antiferromagnetic metals that we tested were about right where the measured ones are large, but 1 to 2 μB too high where those are about 2 μB or less. Plain r²SCAN also gives moments, small or large, to many metals that have no magnetic order."], "caution": "Some of these results are doubtful; see the notes after them.", "structure": {"cell": {"a": 3.803, "c": 11.355}, "sites": [["Mn", "2g", 0, 0, 0.3321], ["Rh", "1c", 0.5, 0.5, 0], ["Rh", "2e", 0, 0.5, 0.5], ["Rh", "2h", 0.5, 0.5, 0.3339], ["Rh", "4i", 0, 0.5, 0.1675], ["Zn", "1a", 0, 0, 0]], "relaxed_in": "r²SCAN", "starting_structure": "a calculated one from the Alexandria database"}, "values": {"magnetic_order": "antiferromagnetic", "kind_of_order_is_decided_in_this_method": true, "net_moment_μB_per_formula_unit": 0.0, "site_moments_μB": {"Mn": [3.68, -3.68], "Rh2": [0.14, -0.14, 0.0], "Rh4": [0.07, -0.07, 0.0]}, "list_of_orders": [{"order": "spins opposed in none of the Mn–Mn pairs at 3.79 Å, all at 3.84 Å and all at 7.61 Å", "energy_meV_per_magnetic_atom": -82}, {"order": "the ground state's order (spins opposed in half of the Mn–Mn pairs at 3.79 Å, none at 3.84 Å and none at 7.61 Å)", "energy_meV_per_magnetic_atom": -75}, {"order": "spins opposed in none of the Mn–Mn pairs at 3.79 Å, all at 3.84 Å and none at 7.61 Å", "energy_meV_per_magnetic_atom": -72}, {"order": "spins opposed in half of the Mn–Mn pairs at 3.79 Å, none at 3.84 Å and all at 7.61 Å", "energy_meV_per_magnetic_atom": -68}, {"order": "spins opposed in all of the Mn–Mn pairs at 3.79 Å, all at 3.84 Å and all at 7.61 Å", "energy_meV_per_magnetic_atom": -36}, {"order": "parallel spins", "energy_meV_per_magnetic_atom": 0}]}, "ground_state": {"method": "r²SCAN", "program": "dft", "energy_above_hull_meV_per_atom": 48}, "notes_on_the_results": {"notes": ["By their coarse meshes of k-points, the list's energies can be several meV off.", "Spins are opposed in 2/5 of the Mn–Mn pairs at 3.80 Å and in 3/4 at 5.38 Å. The spins form alternating (100) layers, 3.8 Å apart.", "This is the lowest state found from 12 collinear starts. The list's distances and energies, per Mn, are from rougher runs with fewer k-points, on the structure relaxed from parallel spins. With the two compared states relaxed and with the full k-points, this state lies 81 meV per Mn below parallel spins. The order that is lowest in the list ends 10.7 meV per Mn above this one. The list leaves out further states, from −42 up.", "In its magnetic order, a distortion strains the crystal by up to 0.2%, which is averaged out in the structure that is given."]}}